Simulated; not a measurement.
{"formula": "SrAg6Au6", "space_group": "Immm", "property": "electric field gradients and quadrupole couplings", "method": {"name": "r²SCAN", "program": "dft", "known_error": "These runs use's own PAW data, which differ from the ground state's."}, "notes": ["The gradients are for atoms at rest. Vzz is the tensor's principal value of largest size. A coupling is the size of eQVzz/h, for the isotope's tabulated quadrupole moment Q (Stone, IAEA, INDC(NDS)-0833, 2021). A site's number counts its element's sites in the structure's order.", "Spin–orbit coupling is left out, which can move the gradients at and beside Au. In our tests it moved some heavy elements' by next to nothing, and Bi's in Bi₂Se₃ by over half."], "caution": "Some of these results are doubtful; see the notes after them.", "values": {"sites": {"Sr": {"Vzz_1e21_V_per_m2": 1.11, "asymmetry": 0.29, "isotope": "87Sr", "quadrupole_coupling_size_MHz": 8.22, "highest_NQR_line_MHz": 1.36}, "Ag1": {"Vzz_1e21_V_per_m2": -5.88, "asymmetry": 0.82}, "Ag2": {"Vzz_1e21_V_per_m2": -10.4, "asymmetry": 0.09}, "Ag3": {"Vzz_1e21_V_per_m2": -4.96, "asymmetry": 0.97}, "Au1": {"Vzz_1e21_V_per_m2": -26.1, "asymmetry": 0.22, "Vzz_axis": "along b", "isotope": "197Au", "quadrupole_coupling_size_MHz": 345, "highest_NQR_line_MHz": 174}, "Au2": {"Vzz_1e21_V_per_m2": -22.5, "asymmetry": 0.56, "Vzz_axis": "at 27° to its shortest bond (to Au)", "isotope": "197Au", "quadrupole_coupling_size_MHz": 298, "highest_NQR_line_MHz": 157}}}, "structure": {"cell": {"a": 5.512, "b": 9.554, "c": 9.58}, "sites": [["Sr", "2a", 0, 0, 0], ["Ag", "4g", 0, 0.3549, 0], ["Ag", "4h", 0, 0.2782, 0.5], ["Ag", "4i", 0, 0, 0.3553], ["Au", "4j", 0.5, 0, 0.2163], ["Au", "8k", 0.25, 0.25, 0.25]], "relaxed_in": "r²SCAN", "starting_structure": "a calculated one from the Alexandria database"}, "ground_state": {"method": "r²SCAN", "program": "dft", "energy_above_hull_meV_per_atom": 31, "magnetic_order": "none"}, "notes_on_the_results": {"notes": ["By Löwdin's projections in the DFT code, Au1's d orbitals hold 9.76 electrons, and dxy + dx²−y² − (dxz + dyz)/2 − dz² is +0.04, with z along the axis of Vzz; Au2's d orbitals hold 9.75 electrons, and dxy + dx²−y² − (dxz + dyz)/2 − dz² is +0.04, with z along the axis of Vzz. These counts move charge from anions to cations, so they compare only between sites with like neighbours, and to about 0.03 electron. A positive imbalance makes Vzz more positive, but uneven p orbitals, which aren't counted, often outweigh it.", "The gradient at Au1 and Au2 is less sure than the known error says. Those of linear gold(I) were 11 to 38% too small, and those of square-planar gold(III) up to 1.9 mm/s off, most of all where the measured one is near zero.", "At Sr, Ag1, Ag2 and Ag3, a coarser mesh of k-points may change the gradient by up to a quarter, or by 0.04 × 10²¹ V/m² where it is small.", "Where the asymmetry is near 1, Vzz's sign and axis say little."]}, "run_times": {"this_property": ["r²SCAN single point with electric field gradients (13 atoms, 768 k-points): 1.9 min on 4 vCPUs (Intel Xeon).", "r²SCAN single point with electric field gradients on a coarser k-mesh as a check (13 atoms, 360 k-points): 1.8 min on 4 vCPUs (Intel Xeon).", "r²SCAN single point (13 atoms, 360 k-points): 18 s on 16 vCPUs (AMD EPYC).", "Together these used 19 vCPU-minutes."]}}